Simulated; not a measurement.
{"material": "amorphous Mg₀.₇P₀.₃O₁.₄₅ on GaN", "family": "amorphous insulators on GaN and silicon carbide", "design": {"channel": "GaN", "host": "Mg", "guest": "P", "share": 0.3, "nitrogen": 0}, "what": "one cell of amorphous Mg₀.₇P₀.₃O₁.₄₅", "formula": "Mg33O68P14", "method": "Quenched from the melt with the learned potential PET-MAD, which also gave the vibrations, and relaxed with its cell in r²SCAN (our DFT code). The gap with vibrations is from one snapshot, so its difference from the gap at rest is noisy. A gap is at Γ. It passes over one filled level for every 20 anions, and up to as many empty ones that are spread over fewer than ten atoms. The optical permittivity is from r²SCAN in VASP.", "check_against_measurements": {"summary": "Barriers for holes were compared with 18 photoemission values from three groups, mostly of simple oxides on GaN. A change of insulator within one group's values was 0.63 eV off, against 1.03 eV for predicting no change, but among the metal oxides alone it was hardly better than predicting no change. Barriers for electrons failed the same check (1.6 eV off, no better than no change), and oxynitrides, the interface's own dipole and the other properties are unchecked.", "properties": {"barrier for holes": {"bar": "missed, with an error in a change of 0.63 eV, where 0.5 was allowed and predicting no change gives 1.03", "least_change_taken_as_resolved": "0.65 eV"}}, "failed": {"barrier for electrons": "an error in a change of 1.63 eV, against a bar of 0.50 and 1.60 for predicting no change"}}, "known_limit": "Against 12 measured cases on GaN and SiC, ten of this method's conduction edges were within about 0.8 eV, as often high as low. MgO's was about 3 eV too low, and that of an oxide of Al and Ti 1.5 eV too high. So a change in the barrier for electrons between insulators was no better than predicting none.", "caveats": ["By our own rule, a cell is partly crystallised if its cations' strongest Bragg peak is over half a perfect crystal's. Glassy ones have 0.15 to 0.4 of it, and some lie between.", "The hybrid's gaps of these glasses can miss those of real films by about 2 eV either way. Silica's is 9.9 eV against a measured 8.9 (Afanas'ev and Stesmans, 2000), and MgO's barriers on GaN are 2.3 eV for holes and 0.1 for electrons, against a measured 1.2 and 2.8 (Supardan and colleagues, 2019)."], "quench_ps": 14.4, "partly_crystallised": false, "density_g_cm3": 2.515, "optical_permittivity_zz": 2.331, "gap_ev": {"r2scan": 4.539, "hse06": 5.619, "dielectric_dependent_pbe0": 8.121, "dielectric_dependent_pbe0_with_vibrations": 7.779}, "cations": {"Mg": {"anions_around": 4.485, "median_bond_angstrom": 2.009}, "P": {"anions_around": 4.0, "median_bond_angstrom": 1.54}}, "largest_force_left_ev_angstrom": 0.023, "structure_from_learned_potential": {"lattice_angstrom": [[11.574, 0.0, 0.0], [0.0, 11.574, 0.0], [0.0, 0.0, 11.574]], "sites_fractional": [["P", 0.6579, 0.4722, 0.2088], ["Mg", 0.2329, 0.6783, 0.5432], ["Mg", 0.5986, 0.299, 0.3992], ["Mg", 0.9004, 0.4366, 0.0931], ["Mg", 0.6345, 0.9306, 0.7283], ["O", 0.0445, 0.4111, 0.336], ["O", 0.9704, 0.0994, 0.9236], ["O", 0.1589, 0.9179, 0.03], ["Mg", 0.0371, 0.3291, 0.8771], ["P", 0.2373, 0.216, 0.8572], ["O", 0.1681, 0.272, 0.7555], ["O", 0.5489, 0.6972, 0.4117], ["Mg", 0.1949, 0.3348, 0.5895], ["O", 0.1776, 0.2537, 0.9701], ["O", 0.1921, 0.698, 0.0736], ["O", 0.3587, 0.5126, 0.0384], ["O", 0.4146, 0.2856, 0.1007], ["O", 0.4623, 0.1064, 0.9842], ["O", 0.2448, 0.4898, 0.2623], ["Mg", 0.4517, 0.6606, 0.0616], ["O", 0.8128, 0.1247, 0.0715], ["Mg", 0.1058, 0.5463, 0.7243], ["Mg", 0.7113, 0.2129, 0.168], ["Mg", 0.5707, 0.9842, 0.414], ["O", 0.1031, 0.7873, 0.5215], ["O", 0.3601, 0.8325, 0.0335], ["P", 0.8056, 0.1238, 0.4042], ["O", 0.9247, 0.6783, 0.4657], ["O", 0.594, 0.7648, 0.7408], ["Mg", 0.1889, 0.145, 0.1413], ["O", 0.3408, 0.8074, 0.6341], ["Mg", 0.6824, 0.5355, 0.9703], ["Mg", 0.939, 0.2994, 0.4334], ["O", 0.4234, 0.6761, 0.2294], ["O", 0.9248, 0.121, 0.3451], ["O", 0.7377, 0.5327, 0.2915], ["O", 0.7092, 0.6191, 0.5873], ["P", 0.2904, 0.775, 0.7513], ["O", 0.7826, 0.9907, 0.795], ["P", 0.2356, 0.8254, 0.0842], ["O", 0.1618, 0.5037, 0.5709], ["Mg", 0.3115, 0.9724, 0.3006], ["O", 0.7358, 0.3822, 0.1415], ["Mg", 0.8585, 0.6833, 0.621], ["Mg", 0.4214, 0.38, 0.957], ["O", 0.9892, 0.8508, 0.3413], ["O", 0.4154, 0.1412, 0.6328], ["O", 0.3461, 0.032, 0.4684], ["O", 0.6004, 0.5522, 0.12], ["Mg", 0.237, 0.6705, 0.2631], ["Mg", 0.6098, 0.7496, 0.5599], ["O", 0.2372, 0.873, 0.8167], ["O", 0.8929, 0.4374, 0.5127], ["O", 0.0758, 0.2403, 0.5163], ["O", 0.1833, 0.2885, 0.2353], ["O", 0.5384, 0.3299, 0.7293], ["Mg", 0.9479, 0.6094, 0.8837], ["P", 0.3958, 0.1513, 0.5035], ["O", 0.459, 0.8741, 0.3263], ["O", 0.9562, 0.8501, 0.8402], ["O", 0.7218, 0.4315, 0.7727], ["O", 0.238, 0.0839, 0.852], ["O", 0.8364, 0.8444, 0.6554], ["O", 0.2137, 0.6719, 0.7299], ["O", 0.312, 0.252, 0.4772], ["P", 0.9375, 0.1526, 0.0415], ["P", 0.8902, 0.9204, 0.7484], ["O", 0.5632, 0.654, 0.9238], ["Mg", 0.8318, 0.1523, 0.8288], ["Mg", 0.42, 0.9598, 0.6289], ["Mg", 0.02, 1.0, 0.2754], ["O", 0.5618, 0.1454, 0.1769], ["O", 0.7339, 0.0163, 0.3918], ["O", 0.0961, 0.6564, 0.3532], ["O", 0.9242, 0.2774, 0.752], ["O", 0.9447, 0.2864, 0.0231], ["O", 0.3521, 0.0892, 0.1673], ["Mg", 0.8662, 0.4224, 0.6786], ["Mg", 0.0266, 0.5279, 0.4619], ["Mg", 0.9783, 0.166, 0.631], ["P", 0.137, 0.4123, 0.2407], ["O", 0.4855, 0.9883, 0.7861], ["O", 0.9396, 0.5766, 0.7208], ["O", 0.5884, 0.3938, 0.9316], ["P", 0.6346, 0.3408, 0.8174], ["O", 0.7438, 0.2271, 0.339], ["O", 0.833, 0.1687, 0.5269], ["O", 0.5728, 0.9163, 0.5663], ["O", 0.6771, 0.2175, 0.841], ["O", 0.0223, 0.1076, 0.131], ["O", 0.239, 0.841, 0.2165], ["O", 0.556, 0.4039, 0.2655], ["Mg", 0.6037, 0.4863, 0.6395], ["Mg", 0.1726, 0.1927, 0.3886], ["Mg", 0.3736, 0.9687, 0.9135], ["Mg", 0.4884, 0.1604, 0.79], ["O", 0.9782, 0.0136, 0.7072], ["O", 0.3303, 0.7135, 0.4092], ["O", 0.0784, 0.4575, 0.13], ["O", 0.5095, 0.1604, 0.4343], ["O", 0.4921, 0.574, 0.73], ["O", 0.3599, 0.2655, 0.8501], ["O", 0.6369, 0.4074, 0.5055], ["Mg", 0.1897, 0.5368, 0.0152], ["Mg", 0.7506, 0.5186, 0.4576], ["O", 0.1704, 0.0606, 0.2962], ["O", 0.0868, 0.4993, 0.8864], ["Mg", 0.3993, 0.4364, 0.191], ["P", 0.4514, 0.1553, 0.1068], ["Mg", 0.0924, 0.9658, 0.8746], ["P", 0.4456, 0.7409, 0.3458], ["P", 0.5176, 0.6786, 0.8021], ["P", 0.0269, 0.7535, 0.419], ["O", 0.8438, 0.5527, 0.9918], ["O", 0.395, 0.7352, 0.8326]]}, "structure_after_r2scan": {"lattice_angstrom": [[11.571, 0.006, -0.086], [0.006, 11.058, 0.319], [-0.086, 0.319, 12.001]], "sites_fractional": [["P", 0.6608, 0.4782, 0.2115], ["Mg", 0.2203, 0.692, 0.5412], ["Mg", 0.5984, 0.3064, 0.401], ["Mg", 0.9058, 0.4434, 0.0864], ["Mg", 0.6217, 0.933, 0.7331], ["O", 0.0531, 0.4037, 0.3389], ["O", 0.9616, 0.0841, 0.9408], ["O", 0.1974, 0.9498, 0.0169], ["Mg", 0.0212, 0.3417, 0.8792], ["P", 0.2319, 0.2491, 0.8391], ["O", 0.1734, 0.3288, 0.7418], ["O", 0.5437, 0.6906, 0.433], ["Mg", 0.1985, 0.3447, 0.5726], ["O", 0.1672, 0.2646, 0.9471], ["O", 0.1763, 0.7163, 0.0484], ["O", 0.3584, 0.5177, 0.0481], ["O", 0.4142, 0.2812, 0.0937], ["O", 0.4455, 0.0994, 0.9831], ["O", 0.2458, 0.4918, 0.263], ["Mg", 0.4609, 0.6624, 0.0762], ["O", 0.8222, 0.1129, 0.1018], ["Mg", 0.1139, 0.5234, 0.725], ["Mg", 0.712, 0.211, 0.1731], ["Mg", 0.5763, 0.9854, 0.4189], ["O", 0.098, 0.8097, 0.4918], ["O", 0.3713, 0.8197, 0.032], ["P", 0.8063, 0.1186, 0.4079], ["O", 0.9234, 0.6797, 0.462], ["O", 0.5796, 0.7579, 0.7392], ["Mg", 0.196, 0.1334, 0.1482], ["O", 0.3263, 0.8165, 0.6339], ["Mg", 0.6868, 0.5447, 0.974], ["Mg", 0.9495, 0.2919, 0.4334], ["O", 0.4317, 0.6748, 0.2462], ["O", 0.9236, 0.1301, 0.3468], ["O", 0.7285, 0.5344, 0.3024], ["O", 0.7142, 0.6132, 0.5948], ["P", 0.2762, 0.7767, 0.7472], ["O", 0.779, 0.9715, 0.7929], ["P", 0.2446, 0.8297, 0.0738], ["O", 0.1592, 0.5166, 0.5613], ["Mg", 0.3112, 0.9615, 0.3026], ["O", 0.7442, 0.3905, 0.1512], ["Mg", 0.8675, 0.677, 0.6145], ["Mg", 0.4294, 0.3937, 0.9589], ["O", 0.9656, 0.8515, 0.3196], ["O", 0.4153, 0.1568, 0.6209], ["O", 0.3275, 0.0473, 0.4695], ["O", 0.6124, 0.5687, 0.1208], ["Mg", 0.2384, 0.6704, 0.2747], ["Mg", 0.6105, 0.7485, 0.5708], ["O", 0.2313, 0.8776, 0.8138], ["O", 0.8919, 0.4287, 0.509], ["O", 0.0859, 0.2258, 0.5202], ["O", 0.1926, 0.2833, 0.2348], ["O", 0.5682, 0.293, 0.7535], ["Mg", 0.9515, 0.6254, 0.868], ["P", 0.3933, 0.1649, 0.4957], ["O", 0.4639, 0.8786, 0.3362], ["O", 0.943, 0.8133, 0.841], ["O", 0.7317, 0.426, 0.7771], ["O", 0.2326, 0.1141, 0.8142], ["O", 0.85, 0.8434, 0.6477], ["O", 0.1914, 0.6789, 0.7225], ["O", 0.3158, 0.2746, 0.4622], ["P", 0.9355, 0.1485, 0.0491], ["P", 0.8884, 0.9014, 0.7529], ["O", 0.5514, 0.6516, 0.9247], ["Mg", 0.8455, 0.1341, 0.8265], ["Mg", 0.4143, 0.967, 0.6276], ["Mg", 0.0096, 0.0089, 0.2698], ["O", 0.5677, 0.131, 0.1589], ["O", 0.7422, 0.0013, 0.4], ["O", 0.0884, 0.6604, 0.3453], ["O", 0.934, 0.2657, 0.7486], ["O", 0.9371, 0.2871, 0.0184], ["O", 0.3581, 0.0791, 0.1736], ["Mg", 0.8667, 0.4149, 0.6729], ["Mg", 0.0239, 0.5274, 0.4561], ["Mg", 0.9821, 0.1563, 0.6318], ["P", 0.1396, 0.4091, 0.2428], ["O", 0.4719, 0.9895, 0.7839], ["O", 0.9478, 0.5629, 0.7144], ["O", 0.5982, 0.3946, 0.9357], ["P", 0.6579, 0.3284, 0.8405], ["O", 0.7331, 0.2213, 0.3441], ["O", 0.8389, 0.1579, 0.5258], ["O", 0.5682, 0.923, 0.5725], ["O", 0.7218, 0.2191, 0.89], ["O", 0.0325, 0.1117, 0.1309], ["O", 0.2451, 0.8364, 0.2016], ["O", 0.5556, 0.4016, 0.2572], ["Mg", 0.6081, 0.4718, 0.653], ["Mg", 0.1804, 0.1671, 0.4008], ["Mg", 0.3663, 0.9619, 0.9122], ["Mg", 0.4572, 0.1656, 0.7848], ["O", 0.9801, 0.0059, 0.7331], ["O", 0.3261, 0.7198, 0.4116], ["O", 0.0776, 0.4594, 0.1355], ["O", 0.5048, 0.1611, 0.4271], ["O", 0.4901, 0.5523, 0.7448], ["O", 0.3573, 0.2948, 0.8462], ["O", 0.6258, 0.4038, 0.5157], ["Mg", 0.1871, 0.5445, 0.0147], ["Mg", 0.743, 0.5176, 0.4638], ["O", 0.1672, 0.0461, 0.298], ["O", 0.0866, 0.5085, 0.8907], ["Mg", 0.3902, 0.4199, 0.1915], ["P", 0.451, 0.1449, 0.1015], ["Mg", 0.1008, 0.9876, 0.8714], ["P", 0.4473, 0.7385, 0.3573], ["P", 0.5058, 0.6671, 0.805], ["P", 0.0176, 0.7603, 0.403], ["O", 0.8485, 0.5592, 0.9782], ["O", 0.3794, 0.721, 0.8237]]}, "run_times": ["r²SCAN and HSE06 on the channel's crystal in our DFT code (4 atoms): 11 s on 16 vCPUs (Intel Xeon).", "melt, quench and vibrations of the glass with PET-MAD, 6 runs (115 atoms): 2,301 to 2,423 s each on 4 vCPUs (AMD EPYC).", "r²SCAN relaxation of the glass in our DFT code, 6 runs (115 atoms): 158 to 1,501 s each on 16 vCPUs (Intel Xeon).", "levels of the glass in our DFT code, once with HSE06 and twice with dielectric-dependent PBE0, 6 runs (115 atoms): 297 to 558 s each on 16 vCPUs (Intel Xeon).", "melt and quench of the insulator on the channel with PET-MAD, 10 runs (307 atoms): 1,488 to 4,299 s each on 16 vCPUs (AMD EPYC).", "r²SCAN relaxation of the stack in our DFT code, 10 runs (397 atoms): 454 to 1,631 s each on 16 vCPUs (Intel Xeon)."]}